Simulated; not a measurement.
{"property": "capture of carriers at a defect's level", "host": "β-Ga₂O₃", "formula": "Ga2O3", "space_group": "C2/m", "defect": "a vacancy of Ga", "symbol": "v_Ga", "level": "(+2/+1)", "lies_on": "site 1 of Ga's 2 kinds (4 O at a mean 1.84 Å in the crystal)", "series": ["Capture at the levels of v_Ga in β-Ga₂O₃", "Capture at the (+2/+1) level of v_Ga in β-Ga₂O₃, alone and with a neighbouring defect", "Capture at the (+2/+1) level of defects on a site of Ga in β-Ga₂O₃", "Capture at the (+2/+1) level of a vacancy on a cation's site, in several hosts"], "method": "Every value is calculated by DFT, and not measured, in our plane-wave PAW DFT code. Each is under its method's name: the screened hybrid HSE06; DD-r²SCAN, which is r²SCAN with a share of 1/ε∞ = 0.265 of unscreened exact exchange; the middle-range hybrid HISS; or plain r²SCAN, whose gap is too narrow. The cell has 170 sites, on r²SCAN's lattice, with one mean-value k-point and smooth cutoffs centred on 510 eV (HSE06 and HISS) and 540 eV (DD-r²SCAN and r²SCAN). Each charge's start came from a search of many sites, shapes and spins in r²SCAN and HSE06, on an earlier build. HSE06 relaxed those starts. To find two states that a downhill path joins, one charge's structure is then given the other charge and relaxed. Each method relaxed both states at those spins, and followed each along the line through the minima, with closed shells kept unpolarised. Lower electronic states were searched for at both minima's structures, and not at the other points. The points take a looser SCF tolerance than the default, which moved a test's energy by under 0.2 meV. Where the carrier leaves its orbital on the defect, the difference of the two curves is extended as a straight line. Levels have Kumagai and Oba's correction (Phys. Rev. B 89, 195205), and count from that method's own band edges. The ions beyond the cell are added, as a second vibration that a point charge displaces, to the relaxation energies, Huang–Rhys factors, light, barriers and cross-sections. Cross-sections follow Alkauskas, Yan and Van de Walle (Phys. Rev. B 90, 075202), on each method's anharmonic curves. All take HSE06's electron–phonon coupling with the bands within 26 meV of the edge, uncorrected for the cell's charge, and a point charge's Sommerfeld factor at HSE06's harmonic mean mass. That analysis is by our own code. There is no spin–orbit coupling, dispersion term, vibrational entropy or narrowing of the gap by vibrations.", "lab_check": {"result": "This kind missed most of the marks that were set before it was compared with measurements. Only its levels passed. The figures are HSE06's, mostly for Si, Ge and GaN, and no gate oxide or silicon nitride was checked.", "levels": "Passed in HSE06 and DD-r²SCAN, and missed in the other two. 55 of 57 were found, and missed by 0.13 eV on average (10% of the gap), and by up to 0.67. DD-r²SCAN's missed by 0.13, HISS's by 0.18 and r²SCAN's by 0.28. Differences within a host missed by 0.14 eV, which is 90% of their mean size, though those over 0.2 eV had the right sign in 93% of pairs. The only three in oxides (Ga₂O₃ and ZnO) were all about 0.4 eV too shallow (34 to 71% of their depth). HSE06's gaps of GaN and AlN are 8% too narrow, and the other hybrids' 5 to 16% too wide. Oxides' gaps may be further off.", "relaxation_energies": "Missed. 20 were too large by 0.17 eV on average (53% of the measured mean), as an offset and not a factor, and the other hybrids' were larger still. In GaN about 0.07 eV of that comes from how the measured ones are defined. Changes within a host were good to 28%, and those over 0.1 eV had the right sign in 96% of pairs. Ten phonon energies were 37% too low, largely as they leave out the ions beyond the cell.", "light": "Missed. All 16 energies were too low, by 0.45 eV on average (17%; DD-r²SCAN's missed by 12% and HISS's by 11%) and by up to 1.3 in ZnO, though changes over 0.2 eV within a host all had the right sign. Ten widths in GaN were within 11% on average, but their order was unreliable.", "cross_sections": "Missed badly. 30 of 44 got a value. The 16 that release under three times their relaxation energy were off by a median factor of 10, and by up to 10⁵. The other 14 were off by a median factor of about 6,000, and by up to 10¹⁰ or more, nearly all too low, as were all 7 at attractive centres.", "barriers": "Missed. The cross-sections' own had a value for only 11, which missed by 0.02 eV on average, or as much as their size. Of the 16 classical barriers on the curves, 8 were under 0.1 eV, and the rest were 0.12 to 2.3 eV. So a high barrier or a small cross-section here doesn't show that the real capture is slow."}, "known_error": "A random sample, of 69 levels of 25 defects, was repeated in HSE06 in a cell about twice as large, at one k-point. In gaps over 2 eV the levels moved by 0.3% of the gap on average, the relaxation energies by 1.5% of their mean and the barriers by 5% of theirs. In narrower gaps those were 1.3%, 7% and 27%, the last mostly in a few cases. Cross-sections typically moved under twofold, but at worst by over 10⁵ (in Ge). By the later, fuller set of those repeats, about one in nine distances between the minima, and one in seven Huang–Rhys factors, moved by 10% or more. Searching 26 crossings in all coordinates changed their barriers by about 20% of their mean, and lowered 5 by over 0.1 eV. In a small cell, VASP's HSE06 repeated 172 sums of the two relaxation energies to 0.3% of their mean in the wider gaps, and to 0.5% in the narrower. In one more it ended in another electronic state, and was 55% higher. A barrier that rests on an extended curve is rough. Searching 61 defects again, with three times the random moves, found a lower state at 7 of their 183 stable charges (4%).", "definitions": "Q is the mass-weighted distance along the straight line from the higher charge's minimum (x = 0) to the lower's (x = 1). A charge's relaxation energy is its energy at the other's structure above its own minimum. Its phonon energy is from the cell's curvature along Q about that minimum, and its Huang–Rhys factor counts the phonons in its relaxation. A barrier on the curves is the least classical energy at which the two states meet, with the carrier at its band's edge. Tunnelling or a crossing off the line can make a real activation energy far lower, and a repulsive centre's field adds to it. Marcus's is (released − λ)²/4λ, for the mean relaxation energy λ, where the two are within twofold. A capture is inverted if it releases more than the final charge's relaxation energy. Light's energies are vertical ones, between the level and that band's edge. They're given where they lie in the gap and both charges keep the carrier on the defect, and don't show that it glows. A width is at half height, for a Gaussian. It takes one vibration along the line for all those in the cell, and so is narrower than they would give wherever soft and stiff ones both take part. A cross-section is for direct capture by many phonons alone, into one final structure, and is the coefficient over √(3kT/m), with the density-of-states mass. It leaves out capture through excited or hydrogen-like states, other vibrations, Auger capture and light, so a real one can be far larger. The carrier is taken to be in its band, though many oxides trap holes by themselves. A host's atom between the sites, with an empty site beside it, has sometimes just swung aside by about 1 Å, with its bonds whole. A small v is a vacancy.", "notes_with_values_in_HSE06_unless_they_name_another_method": ["In this host HSE06 traps a hole with no defect, about 0.24 eV from its band's edge. So a defect binds one only by as much as its level is deeper than that.", "Some of these results are doubtful; see the notes after them."], "band_gap_eV": {"HSE06": 4.21, "DD-r²SCAN": 5.54, "HISS": 5.39, "r²SCAN": 3.02}, "level_above_valence_band_eV": {"HSE06": 0.37, "DD-r²SCAN": 1.09, "HISS": 0.85, "r²SCAN": -0.01}, "distance_between_the_minima_u½Å": {"HSE06": 2.87, "DD-r²SCAN": 2.91, "HISS": 3.07, "r²SCAN": 7.21}, "longest_move_of_an_atom_Å": {"HSE06": 0.26, "DD-r²SCAN": 0.2, "HISS": 0.27, "r²SCAN": 0.65}, "part_of_each_relaxation_energy_from_ions_beyond_the_cell_eV": 0.3, "states": [{"charge": 2, "net_spin_μB": 3, "structure_in_HSE06": "One Ga lies between the sites, with 6 O at 1.85 to 2.22 Å. A 4-fold site of Ga is empty, 1.89 Å from the Ga. A 4-fold site of Ga is empty, 1.72 Å from the Ga. The two empty sites are 3.61 Å apart. Of the host's other atoms, these have drawn together: O–O from 2.95 to 1.30 Å. Of the host's other atoms, these have drawn apart: O–Ga from 1.94 to 2.97 Å and O–Ga from 1.94 to 2.84 Å.", "relaxation_is_a_rough_one_from_an_extended_curve_in": "HSE06 and r²SCAN", "relaxation_energy_eV": {"HSE06": 1.05, "DD-r²SCAN": 1.23, "HISS": 1.29, "r²SCAN": 0.99}, "phonon_energy_meV": {"HSE06": 31, "DD-r²SCAN": 33, "HISS": 32, "r²SCAN": 18}, "Huang_Rhys_factor": {"HSE06": 28.0, "DD-r²SCAN": 32.0, "HISS": 35.0, "r²SCAN": 42.0}}, {"charge": 1, "net_spin_μB": 2, "structure_in_HSE06": "One Ga lies between the sites, with 6 O at 1.88 to 2.41 Å. A 4-fold site of Ga is empty, 1.95 Å from the Ga. A 4-fold site of Ga is empty, 1.68 Å from the Ga. The two empty sites are 3.61 Å apart. Of the host's other atoms, these have drawn together: O–O from 2.95 to 1.30 Å. Of the host's other atoms, these have drawn apart: O–Ga from 1.94 to 2.92 Å and O–Ga from 1.94 to 2.90 Å.", "relaxation_energy_eV": {"HSE06": 1.5, "DD-r²SCAN": 1.6, "HISS": 1.75, "r²SCAN": 1.55}, "phonon_energy_meV": {"HSE06": 34, "DD-r²SCAN": 37, "HISS": 35, "r²SCAN": 27}, "Huang_Rhys_factor": {"HSE06": 39.0, "DD-r²SCAN": 39.0, "HISS": 45.0, "r²SCAN": 51.0}}], "electron_capture": {"reaction": "v_Ga(+2) + e⁻ → v_Ga(+1)", "centre": "attractive", "energy_released_eV": {"HSE06": 3.84, "DD-r²SCAN": 4.45, "HISS": 4.54, "r²SCAN": 3.03}, "barrier_rests_on_an_extended_curve_in": "HSE06, DD-r²SCAN and HISS", "barrier_on_the_curves_eV": {"HSE06": 0.82, "DD-r²SCAN": 1.19, "HISS": 0.87, "r²SCAN": "not found, as the level stops moving"}, "Marcus's_barrier_eV": {"HSE06": 1.28, "DD-r²SCAN": 1.63, "HISS": 1.5, "r²SCAN": 0.61}, "emitted_light_eV": {"HSE06": 2.33, "DD-r²SCAN": 2.85, "HISS": 2.79, "r²SCAN": 1.48}, "its_width_at_0_K_eV": {"HSE06": 0.63, "DD-r²SCAN": 0.64, "HISS": 0.69, "r²SCAN": 0.38}, "doubts_on_the_cross_section": "The coupling along the line is very weak, as it is where symmetry forbids it, so other vibrations, or a band just past the edge, may carry the capture. An attractive centre often captures much faster through its hydrogen-like states.", "direct_multiphonon_cross_section_at_300_K_cm²": {"HSE06": "under 1e-24", "DD-r²SCAN": "under 1e-24", "HISS": "under 1e-24"}, "in_HSE06": {"coupling_eV_per_u½Å": 0.0008, "coupling_taken_at": "v_Ga(+2)", "Sommerfeld_factor_at_300_K": 15.0}}, "hole_capture": {"reaction": "v_Ga(+1) + h⁺ → v_Ga(+2)", "centre": "repulsive", "energy_released_eV": {"HSE06": 0.37, "DD-r²SCAN": 1.09, "HISS": 0.85, "r²SCAN": -0.01}, "barrier_rests_on_an_extended_curve_in": "r²SCAN", "barrier_on_the_curves_eV": {"HSE06": 0.14, "DD-r²SCAN": 0.01, "HISS": 0.05, "r²SCAN": 0.41}, "Marcus's_barrier_eV": {"HSE06": 0.16, "DD-r²SCAN": 0.02, "HISS": 0.07, "r²SCAN": 0.32}, "absorbed_light_that_frees_the_carrier_eV": {"HSE06": 1.88, "DD-r²SCAN": 2.69, "HISS": 2.6, "r²SCAN": 1.54}, "doubts_on_the_cross_section": "A point charge overstates the repulsion of so heavy or weakly screened a carrier.", "direct_multiphonon_cross_section_at_300_K_cm²": {"HSE06": 8e-22, "DD-r²SCAN": 1.3e-19, "HISS": 2.4e-20}, "its_range_among_the_hybrids_in_decades": 2.2, "in_HSE06": {"coupling_eV_per_u½Å": 0.017, "coupling_taken_at": "v_Ga(+2)", "Sommerfeld_factor_at_300_K": 1.4e-05, "coefficient_at_300_K_cm³_per_s": 4.9e-15, "cross_section_cm²": {"150 K": 3e-24, "450 K": 1.2e-20}, "its_activation_energy_near_300_K_eV": 0.19}}, "agreement_between_methods": {"the_level_lies": {"in the gap's lower half": "HSE06, DD-r²SCAN and HISS", "outside the gap": "r²SCAN"}, "the_lower_barrier_on_the_curves_is": {"the hole's": "HSE06, DD-r²SCAN and HISS"}, "the_electron's_capture_is": {"inverted": "HSE06, DD-r²SCAN, HISS and r²SCAN"}, "the_hole's_capture_is": {"not inverted": "HSE06, DD-r²SCAN, HISS and r²SCAN"}, "range_of_λ_among_the_hybrids_as_percent_of_its_mean": 17}, "atoms_in_HSE06": {"orbital_that_takes_the_carrier": "By Löwdin's projections at x = 0.5 and one k-point, which can make like atoms differ, it has 41% on O5 (mostly p) and 40% on O6 (mostly p), and 2% on the half of the atoms that is furthest from the defect.", "bonds_and_near_distances_that_change_most_Å_from_+2_to_+1": ["O5–O6 2.35 → 2.75", "O2–Ga1 2.222 → 2.410", "O7–O6 2.970 → 3.099", "O3–O6 3.064 → 2.940", "Ga4–O7 2.235 → 2.125", "Ga5–O1 2.281 → 2.176", "O5–Ga3 2.005 → 1.901", "Ga2–O6 2.045 → 1.949", "O6–O4 3.067 → 2.978", "Ga1–O4 1.852 → 1.901"], "shortest_distances_between_a_vacancy's_neighbours_Å": ["O–O 1.30 → 1.30 (2.95 in the perfect crystal)", "O–O 2.68 → 2.69 (2.96 in the perfect crystal)", "O–O 2.82 → 2.81 (2.95 in the perfect crystal)", "O–O 2.86 → 2.78 (3.04 in the perfect crystal)", "O–O 2.86 → 2.83 (2.96 in the perfect crystal)", "O–O 2.88 → 2.95 (2.96 in the perfect crystal)"], "columns": "atom | place at x = 0, in Å from the defect's middle | move to x = 1, in Å | moments at x = 0 and 1, in μB | Bader charges likewise", "nearest_atoms": ["Ga1 | -0.01 0.00 0.07 | 0.02 0.17 0.05 | 0.01 0.00 | 2.05 2.04", "O1 | -0.72 -0.51 -2.80 | -0.06 -0.03 -0.09 | 0.59 0.55 | -0.26 -0.30", "O2 | -0.26 -1.19 -1.80 | -0.05 0.01 -0.07 | 0.34 0.38 | -0.50 -0.46", "O3 | 1.13 0.00 3.38 | 0.06 0.00 0.03 | 0.89 0.88 | -0.72 -0.72", "O4 | -0.35 -1.51 1.09 | 0.03 0.04 -0.07 | 0.01 0.01 | -1.33 -1.33", "O5 | 0.28 1.53 -1.12 | 0.07 -0.08 -0.14 | 0.46 0.00 | -1.04 -1.32", "O6 | -0.29 1.55 1.16 | -0.07 -0.07 0.24 | 0.47 0.01 | -1.04 -1.33", "O7 | 1.92 -0.10 0.08 | 0.05 0.01 0.03 | 0.00 0.00 | -1.33 -1.34", "O8 | -2.01 0.05 -0.20 | -0.01 0.02 0.00 | 0.00 0.01 | -1.35 -1.35", "Ga2 | -2.33 1.53 1.06 | 0.05 0.00 0.05 | 0.00 0.00 | 2.04 2.03", "Ga3 | 2.28 1.50 -1.11 | -0.03 0.00 -0.05 | 0.01 0.00 | 2.04 2.04", "Ga4 | 3.94 -0.01 1.02 | -0.06 0.01 -0.01 | 0.00 0.00 | 2.05 2.05", "O9 | -2.62 0.04 2.26 | -0.06 -0.02 0.01 | 0.01 0.00 | -1.34 -1.34", "Ga5 | -0.76 -1.67 -4.76 | -0.01 0.00 0.02 | 0.01 0.01 | 2.04 2.04"]}, "curves_in_HSE06": {"columns": "x | Q in u½Å | the cell's energy in eV above its own minimum, of v_Ga(+2) | of v_Ga(+1). Brackets mark a point that the curve leaves out, as one charge's electrons are changing their state there or before it, and a dash one that wasn't obtained.", "points": ["-1.45 | -4.17 | 2.640 | –", "-1.11 | -3.19 | 1.431 | –", "-0.76 | -2.19 | 0.625 | –", "-0.40 | -1.15 | 0.161 | (2.207)", "0.00 | 0.00 | 0.000 | 1.207", "0.25 | 0.72 | 0.057 | 0.674", "0.50 | 1.44 | 0.213 | 0.297", "0.75 | 2.16 | 0.438 | 0.073", "1.00 | 2.87 | (0.651) | 0.000", "1.34 | 3.86 | (0.837) | 0.137", "1.72 | 4.95 | – | 0.597", "2.11 | 6.06 | – | 1.398", "2.52 | 7.23 | – | 2.599"]}, "repeats": {"HSE06_in_80_sites_at_one_k_point": {"note": "A relaxation energy is a rough one, from an extended curve.", "level_above_valence_band_eV": 0.47, "distance_u½Å": 2.82, "relaxation_energies_eV": [1.08, 1.52], "barriers_eV": {"hole": 0.11}}, "HSE06_in_340_sites_at_one_k_point": {"note": "A relaxation energy is a rough one, from an extended curve.", "level_above_valence_band_eV": 0.39, "distance_u½Å": 3.0, "relaxation_energies_eV": [1.02, 1.52], "barriers_eV": {"hole": 0.13}, "cross_sections_at_300_K_cm²": {"electron": 2.1e-24, "hole": 1.3e-21}}}, "host_crystal": {"primitive_cell_Å": ["0.0000 3.0398 0.0000", "-1.3888 0.0000 5.6410", "6.1283 -1.5199 0.0022"], "supercell_matrix": [[-2, -2, -1], [-4, 1, 0], [1, -1, -2]], "nearest_image_Å": 12.6, "means_over_directions_in_r²SCAN": {"optical_permittivity": 3.78, "static_permittivity": 11.0, "mean_longitudinal_optical_phonon_meV": 80}, "masses_of_one_band_and_valley_in_HSE06": {"electron": {"density_of_states": 0.27, "harmonic_mean": 0.27}, "hole": {"density_of_states": 3.7, "harmonic_mean": 3.6}}}, "notes_on_the_results": {"notes_with_values_in_HSE06_unless_they_name_another_method": ["The search for starts, in HSE06 or r²SCAN, met a state well under its own lowest v_Ga(+2), at this charge or another, in which the host had rearranged further or another defect had formed. That state wasn't taken as a start.", "In the search for starts v_Ga(+2) had another spin within 0.1 eV, so its spin is undecided.", "The search for starts, in HSE06 or r²SCAN, met a state a little under its own lowest v_Ga(+1), at this charge or another, in which the host had rearranged further or another defect had formed. That state wasn't taken as a start.", "In r²SCAN an atom ended over 0.25 Å from its start, so the values are for another structure than HSE06's.", "In r²SCAN the level lies outside the gap, so one of the two charges would give up its carrier to a band.", "In r²SCAN the level stops moving along the line before it reaches the conduction band. An excited state, which an extended curve may follow, or other motions could still take it there, so this doesn't show that electrons are captured slowly.", "In r²SCAN the carrier moves to other atoms on the way to the conduction band, and the curves follow it. Its first orbital might still reach the band.", "In r²SCAN an atom moves by over 0.6 Å, so one straight vibration describes the change only roughly."]}, "run_times": ["HSE06 relaxation and search for lower electronic states in our DFT code, 3 runs (169 atoms): 31 to 44 s each on one H200.", "HSE06 in our DFT code: both charges' relaxations, the points of both curves, and the searches for lower electronic states, 2 runs (79 to 169 atoms): 127 to 292 s each on one H200.", "HSE06 relaxation of the perfect supercell, and band edges in the primitive cell, in our DFT code, 3 runs (80 to 340 atoms): 13 to 27 s each on one H200.", "HSE06 electron–phonon couplings with the band edges in our DFT code, 2 runs (169 to 339 atoms): 208 to 608 s each on one H200.", "DD-r²SCAN in our DFT code: both charges' relaxations, the points of both curves, and the searches for lower electronic states (169 atoms): 435 s on one H200.", "DD-r²SCAN relaxation of the perfect supercell, and band edges in the primitive cell, in our DFT code (170 atoms): 17 s on one H200.", "HISS in our DFT code: both charges' relaxations, the points of both curves, and the searches for lower electronic states (169 atoms): 372 s on one H200.", "HISS relaxation of the perfect supercell, and band edges in the primitive cell, in our DFT code (170 atoms): 51 s on one H200.", "r²SCAN in our DFT code: both charges' relaxations, the points of both curves, and the searches for lower electronic states (169 atoms): 909 s on 32 vCPUs (AMD EPYC).", "r²SCAN relaxation of the perfect supercell, and band edges in the primitive cell, in our DFT code (170 atoms): 20 s on 32 vCPUs (AMD EPYC).", "HSE06 in our DFT code: both charges' relaxations, the points of both curves, and the searches for lower electronic states (339 atoms): 1,015 s on one H100.", "two points in the RPA on HSE06's orbitals in our DFT code, in the small cell, 2 runs (79 atoms): 176 to 194 s each on one H200."]}